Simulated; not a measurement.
{"formula": "Ru", "space_group": "P6_3/mmc", "property": "lattice thermal conductivity", "of": {"temperature_K": 600}, "method": {"name": "the phonons' Boltzmann equation with three-phonon, four-phonon and isotope scattering but none by electrons, and wave-like tunnelling between branches, on forces from r²SCAN", "program": "The DFT code, phono3py 4.13 and FourPhonon 1.3, with our own scripts for the force constants", "known_error": "In our test on six metals, against the lattice's part in published calculations that have the electrons' scattering, three came within 15% and three were about 2 to 4 times too high, and four carbides and nitrides that we checked for their high values were 4 to 9 times too high."}, "notes": ["The conductivity is a mean over directions, for the perfect lattice as it is at 0 K, whether or not that survives to this temperature.", "The force constants were fitted to the forces in 76 randomly displaced supercells.", "In r²SCAN the crystal has no gap, or one of under 0.1 eV. Heat that electrons carry, which is most of a good metal's, is left out, and so is their scattering of phonons. In our test, InAs, InSb and black phosphorus, whose calculated gaps are under 0.1 eV, came within 13% of their measured conductivities. Cu, TiC and θ-TaN came within 15% of the lattice's part in published calculations that have that scattering, but W was 4 times as high. Al was about 2 to 3.5 times as high as published even without it.", "The strongest bonds set the cubic forces' share, which says little of a loosely held atom.", "The carriers' medians are weighted by the heat that each mode carries, and that of the free path needn't be the product of the other two. These medians follow whichever modes still carry the heat, so more scattering can raise them.", "Branches are counted from the lowest at each wavevector.", "The phonons' mesh has 10,625 wavevectors, and a listed mode's share of the heat is that of all its equivalent wavevectors together. The modes nearest Γ also stand for the longer waves that the mesh misses, so their shares, and those of the lowest frequencies, depend on the mesh. The four-phonon rates are sampled at random, so the lifetime and share of a mode that is scattered mostly that way can be far off.", "The grains' walls are taken to scatter every phonon.", "The heat capacity and the diffusivity too are the vibrations' alone.", "The supercells' electrons are smeared by 0.2 eV, which weakens any anomaly that comes from the Fermi surface.", "Wavevectors q are in the reciprocal axes of the conventional cell."], "caution": "Some of these results are doubtful; see the notes after them.", "values": {"conductivity_W_per_m_K": 31, "conductivity_by_axis_W_per_m_K": {"a": 25, "b": 25, "c": 41}, "isotopically_pure_conductivity_W_per_m_K": 40, "conductivity_in_100_nm_grains_W_per_m_K": 23, "lattice_thermal_diffusivity_mm2_per_s": 10, "isochoric_heat_capacity_MJ_per_m3_K": 3.01, "heat_carriers": {"median_free_path_nm": 27, "median_speed_km_per_s": 2.6, "median_lifetime_ps": 9.2, "percent_of_heat_capacity_that_carries_half_the_heat": 9.1}, "frequency_below_which_heat_is_carried_cm-1": {"50%": 164, "90%": 217}, "percent_of_heat_by_frequency_cm-1": {"0 to 50": 3, "50 to 75": 2, "75 to 100": 3, "100 to 125": 8, "125 to 150": 20, "150 to 175": 23, "175 to 200": 20, "200 to 225": 13, "225 to 250": 6, "over 250": 1}, "percent_of_heat_by_branch": {"1": 14, "2": 27, "3": 37, "4": 10, "5": 10, "6": 2}, "modes_that_carry_the_most_heat": [{"branch": 3, "at": "q = (3/25, 1/25, 1/17)", "equivalent_wavevectors": 24, "frequency_cm-1": 136, "speed_km_per_s": 5.5, "lifetime_ps": 18, "percent_of_heat": 0.8}, {"branch": 3, "at": "q = (1/25, 0, 0)", "equivalent_wavevectors": 6, "frequency_cm-1": 40, "speed_km_per_s": 6.9, "lifetime_ps": 30, "percent_of_heat": 0.8}, {"branch": 3, "at": "q = (2/25, 1/25, 2/17)", "equivalent_wavevectors": 24, "frequency_cm-1": 117, "speed_km_per_s": 6.1, "lifetime_ps": 15, "percent_of_heat": 0.8}, {"branch": 3, "at": "q = (2/25, 1/25, 3/17)", "equivalent_wavevectors": 24, "frequency_cm-1": 134, "speed_km_per_s": 5.9, "lifetime_ps": 14, "percent_of_heat": 0.7}, {"branch": 3, "at": "q = (3/25, 1/25, 2/17)", "equivalent_wavevectors": 24, "frequency_cm-1": 145, "speed_km_per_s": 5.5, "lifetime_ps": 16, "percent_of_heat": 0.7}, {"branch": 3, "at": "q = (1/25, 0, 1/17)", "equivalent_wavevectors": 12, "frequency_cm-1": 50, "speed_km_per_s": 6.8, "lifetime_ps": 17, "percent_of_heat": 0.7}, {"branch": 3, "at": "q = (1/25, 0, 4/17)", "equivalent_wavevectors": 12, "frequency_cm-1": 133, "speed_km_per_s": 6.1, "lifetime_ps": 26, "percent_of_heat": 0.7}, {"branch": 3, "at": "q = (3/25, 1/25, 3/17)", "equivalent_wavevectors": 24, "frequency_cm-1": 158, "speed_km_per_s": 5.4, "lifetime_ps": 14, "percent_of_heat": 0.6}], "heat_capacity_weighted_anharmonic_linewidth_percent_of_frequency": 0.43, "cubic_forces_at_classical_thermal_displacements_percent_of_harmonic": 17, "four_phonon_percent_of_heat_carrying_phonons_scattering": 27, "tunnelling_percent_of_conductivity": 0}, "structure": {"cell": {"a": 2.704, "c": 4.261}, "sites": [["Ru", "2c", "1/3", "2/3", 0.25]], "relaxed_in": "r²SCAN", "starting_structure": "a measured one from the Crystallography Open Database"}, "ground_state": {"method": "r²SCAN", "program": "dft", "energy_above_hull_meV_per_atom": 0, "magnetic_order": "none"}, "notes_on_the_results": {"notes": ["Its phonons live so long that scattering by electrons, which is left out, may well dominate. So the conductivity may be several times too high, and fall too fast with temperature.", "The conductivity would be 54% higher without four-phonon scattering, and 10% lower in the relaxation-time approximation. The rise without four-phonon scattering is more than those collisions' share suggests, partly since it rests on modes with little other scattering, which are sampled coarsely.", "A separate calculation of its harmonic spectrum, by frozen waves, found no imaginary mode at its own wavevectors."]}, "run_times": {"this_property": ["Drawing of randomly displaced supercells: 1 s on 4 vCPUs (AMD EPYC).", "r²SCAN single point, 70 runs: from 9 s (18 atoms, 72 k-points) to 2.6 min (30 atoms, 120 k-points) on 16 vCPUs, summing to 45 min.", "r²SCAN single point, 10 runs: from 21 s (16 atoms, 81 k-points) to 2.0 min (20 atoms, 54 k-points) on 4 vCPUs, summing to 11 min.", "phono3py and FourPhonon, phonon Boltzmann transport with three-phonon scattering and randomly sampled four-phonon processes, after a fit of force constants to given forces (2 atoms, 10,625 three-phonon q-points): 4.9 min on 16 vCPUs (AMD EPYC).", "Together these used 14 vCPU-hours."]}}